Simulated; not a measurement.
{"formula": "Sc2MgRh4Zn", "space_group": "R-3m", "property": "optical response and colour of a metal", "method": {"name": "r²SCAN", "program": "dft", "known_error": "In our tests on 21 metals, its reflectance near 633 nm missed the measured one by 4 percentage points in the median, but by 19 to 28 in copper, TiN and AuAl₂, and in an earlier test by 38 in VN."}, "notes": ["The spectrum is that of independent particles, without local fields or spin–orbit coupling. The free electrons' damping isn't calculated, but taken as 0.1 eV. The transitions between bands are smeared by 0.1 eV, and their lifetimes, which would smooth peaks and dips, are left out.", "A reflectance is a flat surface's at normal incidence, and the colour is that of its mirror reflection in daylight. They and ε are means over polarisations. The film is free-standing and has that mean ε, and the sunlight is AM1.5G. The sphere is far smaller than the wavelength, and a value for a range is a mean over photon energy.", "The lowest plasmon is taken as the first energy at which ε₁ rises through zero with an ε₂ under 2, or under 5 if that zero is sharp. The strongest peak of energy loss can lie far higher. Over 8 eV ε₁ often grazes zero, so the plasmon can be many eV wide, and another zero could have counted. Its energy hasn't been tested against measurement."], "structure": {"cell": {"a": 4.41, "c": 21.625}, "sites": [["Sc", "6c", 0, 0, 0.2482], ["Mg", "3a", 0, 0, 0], ["Rh", "6c", 0, 0, 0.1261], ["Rh", "6c", 0, 0, 0.3763], ["Zn", "3b", 0, 0, 0.5]], "relaxed_in": "r²SCAN", "starting_structure": "a calculated one from the Alexandria database"}, "values": {"unscreened_plasma_energy_of_free_electrons_eV": 5.19, "polarisation_of_plasmon_and_onset": "none, as they are those of the mean ε", "lowest_plasmon_eV": 12.21, "interband_onset_eV": null, "reflectance_percent": {"450 nm": 46, "550 nm": 48, "633 nm": 56, "650 nm": 58}, "permittivity_at_633_nm": {"ε1": -5.1, "ε2": 14}, "interband_ε2": {"0.5 eV": 30, "0.75 eV": 59, "1 eV": 21, "1.25 eV": 19, "1.5 eV": 22, "2 eV": 13, "3 eV": 9.4, "5 eV": 12}, "plasmonic_quality_−ε1/ε2_at_633_nm": 0.36, "colour_CIELAB": {"L*": 76, "a*": 1, "b*": 3, "C*": 3}, "sunlight_absorbed_by_an_opaque_piece_percent": 41, "daylight_through_a_10_nm_film_percent": 31, "width_of_hyperbolic_range_eV": 0.0, "absorption_of_a_small_sphere_in_water_um2_per_um3": {"400 to 700 nm": 20, "700 to 1350 nm": 6.0}, "mean_interband_ε2_from_800_to_2500_nm": 31}, "ground_state": {"method": "r²SCAN", "program": "dft", "energy_above_hull_meV_per_atom": 3, "magnetic_order": "none"}, "notes_on_the_results": {"notes": ["The free electrons' plasma energy is 5.19 eV (5.2 across c and 5.1 along c). The mean ε₁ first rises through zero at 2.15 eV, but with an ε₂ of 13 that is too damped to count as a plasmon. The lowest zero that is sharp, or has little loss, is the plasmon at 12.21 eV.", "Up to 8 eV, the mean ε₂ of the transitions between bands has local peaks of 64 at 0.7 eV and 15 at 4.0 eV. It is already over 1 at 0.3 eV, the lowest energy that is looked at, so no onset is given. A clear window, in which it stays under 1 just above the plasmon, is looked for only where the plasmon lies under 5 eV.", "Between 0.5 and 5 eV, a small sphere of it in water absorbs with its most prominent peak at 3.08 eV, where its cross-section for each volume is 30 μm² per μm³ and ε is 0.33 + 9.0i for the polarisation that absorbs most. By 5 eV that cross-section has risen further, to 46. The sphere's plasmon needs ε₁ near −3.5 and a small ε₂.", "From 2.98 eV to 3.04 eV, ε₁ is negative for one polarisation and positive for another, and that is the widest of several such stretches. But to count as hyperbolic it has to be larger in size than ε₂ in both, and no such range is 0.05 eV wide. Within that stretch it comes nearest at 3.01 eV, where ε is 0.23 + 9.4i across c and −0.22 + 9.6i along c."]}, "run_times": {"this_property": ["r²SCAN single point with independent-particle optics (8 atoms, 500 k-points, 125 bands, k·p interpolation between the k-points): 99 s on 4 vCPUs (AMD EPYC)."]}}